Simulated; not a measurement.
{"formula": "BaCa2In6O12", "space_group": "P-6", "property": "Raman spectrum", "method": {"name": "harmonic modes at Γ, from force constants, Born charges and Raman tensors by perturbation theory in r²SCAN, with Placzek's formula for a powder's areas at 532 nm and 300 K, off resonance", "program": "The DFT code, with our own scripts for the modes, their symmetries and their areas", "known_error": "In our tests on 40 insulators, half of 110 measured Raman lines were met within 1.4%, and nine in ten within 7%; the line of largest area was the one that is measured strongest in 8 of 10 crystals (whose spectra we took from memory), and no efficiency was set against a measured one."}, "notes": ["Strongest means of largest area. Widths aren't calculated, and a narrow line may stand taller.", "Only a few kinds of bond are examined in naming a mode's motion, so it may also stretch others.", "The remaining notes are on the crystal's structure and ground state.", "The gap in r²SCAN is typically 20 to 30% too narrow, by our tests."], "caution": "Some of these results are doubtful; see the notes after them.", "structure": {"cell": {"a": 9.907, "c": 3.249}, "sites": [["Ba", "1a", 0, 0, 0], ["Ca", "1c", "1/3", "2/3", 0], ["Ca", "1f", "2/3", "1/3", 0.5], ["In", "3j", 0.005, 0.3531, 0], ["In", "3k", 0.3525, 0.3482, 0.5], ["O", "3j", 0.1126, 0.8019, 0], ["O", "3j", 0.5316, 0.3975, 0], ["O", "3k", 0.1304, 0.5285, 0.5], ["O", "3k", 0.2859, 0.1017, 0.5]], "relaxed_in": "r²SCAN", "starting_structure": "a calculated one from the Materials Project"}, "values": {"lines_allowed_by_symmetry": 32, "strongest_line_cm-1": 531, "strongest_line_percent_of_area": 22, "strongest_line_efficiency_1e-9_per_cm_per_sr": 45, "total_efficiency_1e-9_per_cm_per_sr": 210, "lines": [{"frequency_cm-1": 81, "symmetry": "E′", "area_percent_of_strongest": 4, "kinetic_energy_and_motion": "In 44%, Ba 35%"}, {"frequency_cm-1": 91, "symmetry": "E″", "area_percent_of_strongest": 6, "kinetic_energy_and_motion": "In 90%"}, {"frequency_cm-1": 99, "symmetry": "E″", "area_percent_of_strongest": 19, "kinetic_energy_and_motion": "In 90%"}, {"frequency_cm-1": 105, "symmetry": "A′", "area_percent_of_strongest": 12, "kinetic_energy_and_motion": "In 89%"}, {"frequency_cm-1": 109, "symmetry": "A′", "area_percent_of_strongest": 10, "kinetic_energy_and_motion": "In 93%"}, {"frequency_cm-1": 126, "symmetry": "E′", "area_percent_of_strongest": 5, "kinetic_energy_and_motion": "In 65%, Ca 19%"}, {"frequency_cm-1": 135, "symmetry": "E′", "area_percent_of_strongest": 11, "kinetic_energy_and_motion": "Ba 38%, In 28%, O 25%"}, {"frequency_cm-1": 186, "symmetry": "E′", "area_percent_of_strongest": 64, "kinetic_energy_and_motion": "O 47%, In 36%"}, {"frequency_cm-1": 191, "symmetry": "A′", "area_percent_of_strongest": 2, "kinetic_energy_and_motion": "In 90%"}, {"frequency_cm-1": 203, "symmetry": "A′", "area_percent_of_strongest": 18, "kinetic_energy_and_motion": "In 66%, O 34%"}, {"frequency_cm-1": 220, "symmetry": "E′", "area_percent_of_strongest": 21, "kinetic_energy_and_motion": "In 57%, Ca 26%, O 17%"}, {"frequency_cm-1": 228, "symmetry": "A′", "area_percent_of_strongest": 15, "kinetic_energy_and_motion": "O 81%, In 19%"}, {"frequency_cm-1": 251, "symmetry": "E′", "area_percent_of_strongest": "<1", "kinetic_energy_and_motion": "Ca 55%, In 28%, O 16%"}, {"frequency_cm-1": 277, "symmetry": "E′", "area_percent_of_strongest": 17, "kinetic_energy_and_motion": "O 44%, In 30%, Ca 25%"}, {"frequency_cm-1": 282, "symmetry": "E′", "area_percent_of_strongest": 5, "kinetic_energy_and_motion": "O 53%, In 25%, Ca 21%"}, {"frequency_cm-1": 284, "symmetry": "E″", "area_percent_of_strongest": 2, "kinetic_energy_and_motion": "O 97%; stretches In–O"}, {"frequency_cm-1": 340, "symmetry": "E″", "area_percent_of_strongest": 18, "kinetic_energy_and_motion": "O 97%; stretches In–O"}, {"frequency_cm-1": 351, "symmetry": "E′", "area_percent_of_strongest": "<1", "kinetic_energy_and_motion": "O 88%; stretches In–O"}, {"frequency_cm-1": 360, "symmetry": "A′", "area_percent_of_strongest": 20, "kinetic_energy_and_motion": "O 98%; stretches In–O"}, {"frequency_cm-1": 374, "symmetry": "E″", "area_percent_of_strongest": 17, "kinetic_energy_and_motion": "O 94%; stretches In–O"}, {"frequency_cm-1": 382, "symmetry": "A′", "area_percent_of_strongest": 21, "kinetic_energy_and_motion": "O 87%"}, {"frequency_cm-1": 383, "symmetry": "E′", "area_percent_of_strongest": 12, "kinetic_energy_and_motion": "O 91%; stretches In–O"}, {"frequency_cm-1": 396, "symmetry": "A′", "area_percent_of_strongest": 9, "kinetic_energy_and_motion": "O 92%; stretches In–O"}, {"frequency_cm-1": 432, "symmetry": "E″", "area_percent_of_strongest": 1, "kinetic_energy_and_motion": "O 92%; stretches In–O"}, {"frequency_cm-1": 446, "symmetry": "E′", "area_percent_of_strongest": "<1", "kinetic_energy_and_motion": "O 95%; stretches In–O"}, {"frequency_cm-1": 465, "symmetry": "A′", "area_percent_of_strongest": 18, "kinetic_energy_and_motion": "O 91%; stretches In–O"}, {"frequency_cm-1": 492, "symmetry": "E′", "area_percent_of_strongest": "<1", "kinetic_energy_and_motion": "O 97%; stretches In–O"}, {"frequency_cm-1": 518, "symmetry": "A′", "area_percent_of_strongest": 28, "kinetic_energy_and_motion": "O 92%; stretches In–O"}, {"frequency_cm-1": 531, "symmetry": "A′", "area_percent_of_strongest": 100, "kinetic_energy_and_motion": "O 98%; stretches In–O"}, {"frequency_cm-1": 550, "symmetry": "E′", "area_percent_of_strongest": "<1", "kinetic_energy_and_motion": "O 94%; stretches In–O"}, {"frequency_cm-1": 595, "symmetry": "A′", "area_percent_of_strongest": 5, "kinetic_energy_and_motion": "O 99%; stretches In–O"}, {"frequency_cm-1": 612, "symmetry": "E′", "area_percent_of_strongest": "<1", "kinetic_energy_and_motion": "O 94%; stretches In–O"}], "optical_modes_by_where_symmetry_allows_them": {"Raman": "12A′ + 6E″", "infrared": "8A″", "Raman and infrared": "14E′"}, "mean_electronic_permittivity": 4.23}, "ground_state": {"method": "r²SCAN", "program": "dft", "energy_above_hull_meV_per_atom": 0, "magnetic_order": "none"}, "notes_on_the_results": {"notes": ["In the vibration at 531 cm⁻¹, with the largest move of an atom taken as 0.1 Å, the first-order changes of length include −0.03 to +0.07 Å for In–O (2.13 to 2.27 Å long, and changing most at 2.19) and −0.07 to −0.04 Å for Ca–O (2.38 to 2.41 Å long, and changing most at 2.38).", "For the three strongest lines, the sites with at least 15% of the kinetic energy are: O2 (71%) and O3 (21%) in the A′ line at 531 cm⁻¹; O1 (27%), In2 (22%) and O4 (17%) in the E′ line at 186 cm⁻¹; O3 (67%) and O2 (20%) in the A′ line at 518 cm⁻¹. An element's sites are numbered in the structure's order.", "With a least direct gap of only 2.76 eV in r²SCAN, the Raman strengths are rough, and in our test a gap of 1.2 eV gave ZnO the wrong strongest line. They grow fast as a gap narrows, so any error in the gap shows in them, and a laser of 2.33 eV that is near the real gap, or above it, gives other strengths, by resonance.", "Polar modes are given at their transverse frequencies, with only the Raman area that is scattered within about 15 cm⁻¹ of those. Their longitudinal and oblique waves scatter at other frequencies, up to 618 cm⁻¹, and are left out of the lines, the total and the shares.", "A separate calculation of its harmonic spectrum, by frozen waves, found no imaginary mode at its own wavevectors.", "The remaining notes are on the crystal's structure and ground state.", "The crystal's relaxation began in space group P3 with 21 atoms in the primitive cell, and ended within 0.03 Å of the higher symmetry of space group P-6."]}, "run_times": {"this_property": ["r²SCAN DFPT Γ-point phonons, permittivity and Born charges with their ground state (21 atoms, 81 k-points, further k-points of its own for the field's response): 73 s on 16 vCPUs (AMD EPYC).", "r²SCAN DFPT Raman tensors and χ⁽²⁾ with their ground state (21 atoms, 63 k-points, 81-point k-mesh for the density and further k-points of its own for the field's response): 2.9 min on 16 vCPUs (Intel Xeon).", "Together these used 66 vCPU-minutes."]}}